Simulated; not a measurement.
{"material": "amorphous Al₈₄Si₁₆ oxide", "family": "amorphous high-κ oxides", "design": {"base": "Al", "second": "Si", "second_percent": 16, "third": null, "third_percent": 0, "fourth": null, "fourth_percent": 0, "nitrogen": 0}, "nominal_atomic_percent": {"Al": 32.56, "O": 61.24, "Si": 6.2}, "method": "One cell of this glass, which learned potentials quenched from the melt and DFT then relaxed. One cell's values scatter about the glass's. Springs kept the hot anions from pairing. So fast a quench leaves more disorder than a real glass has, and the composition may really crystallise or unmix. VASP then calculated the cells in r²SCAN+rVV10 at one k-point, without spin. A learned potential proposes how the ions follow a strain or a field, and directions in which it slides are pinned. That can leave one cell's modulus a fifth too high. The moduli are Voigt's averages, an upper bound. Neighbours are counted within 1.32 times the cation's usual distance to its three nearest anions, and their means are over the cations. The mean bond length averages each kind of bond's median. The formation energy is from the elements' crystals and molecules, with no correction. The electrons' responses are plain r²SCAN's. The spectrum is of independent electrons on a finer mesh, with the empty bands raised by HSE06's shift. Tauc's line is fitted where α is 30,000 to 200,000 per cm, and no gap is given where it ends well below the cells' lowest transitions. The index is at 633 nm, from ε∞ in a finite field, with that spectrum's dispersion.", "check_against_measurements": {"summary": "Against measurements on dense films and bulk glasses of oxides and oxynitrides, this method's mean error, and its root-mean-square error in a change, were: density 1% low and 5% (45 cases); Young's modulus 18% low and 21% (29 cases); index 1% high and 3% (34 cases); dielectric constant κ 3% low and 37% (76 cases); Tauc gap 13% low and 23% (31 cases, and 1 with no value). Over amorphous materials of all sorts, they were 1% high and 2% for 50 bond lengths, and 1% high and 13% for 53 coordination numbers. No formation energy or thermal conductivity was compared.", "properties": {"density": {"bar": "met", "least_change_taken_as_resolved": "12%"}, "Young's modulus": {"bar": "missed, with an error in a change of 21% (23% among films), against a bar of 11% and 64% for predicting no change", "least_change_taken_as_resolved": "26%"}, "refractive index": {"bar": "missed, with an error in a change of 4.1% among films, against a bar of 3.5% and 19% for predicting no change", "least_change_taken_as_resolved": "7%"}, "dielectric constant κ": {"bar": "missed, with an error in a change of 37% (45% among films), against a bar of 15% and 90% for predicting no change", "least_change_taken_as_resolved": "57%"}, "Tauc gap": {"bar": "missed, with an error in a change of 23%, against a bar of 9% and 39% for predicting no change", "least_change_taken_as_resolved": "26%"}, "mean bond length": {"bar": "missed, with an error in a change of 2.7% among films, against a bar of 2% and 22% for predicting no change", "least_change_taken_as_resolved": "4%"}, "mean coordination number": {"bar": "missed, with an error in a change of 13% (15% among films), against a bar of 10% and 69% for predicting no change", "least_change_taken_as_resolved": "17%"}}}, "atoms_in_the_cell": {"Al": 32, "O": 60, "Si": 6}, "density_g_per_cm3": 3.01, "youngs_modulus_gpa": 132.175, "mean_coordination": 4.447, "mean_bond_length_angstrom": 1.783, "formation_energy_ev_per_atom": -3.15, "static_dielectric_constant": 7.503, "refractive_index": 1.646, "tauc_gap_ev": 5.642, "bulk_modulus_gpa": 80.131, "shear_modulus_gpa": 53.945, "electronic_dielectric_constant": 2.672, "hse06_gap_between_levels_at_gamma_ev": 4.539, "failures": [], "structure_from_the_learned_potential": {"cubic_cell_side_angstrom": 10.329, "positions_angstrom": {"Al": [[4.645, 6.97, 7.314], [5.711, 6.382, 1.389], [3.124, 8.375, 9.381], [7.238, 10.247, 4.693], [8.963, 4.839, 7.431], [9.166, 1.716, 5.889], [5.226, 0.552, 3.008], [0.272, 2.143, 0.525], [7.246, 6.992, 5.844], [9.726, 7.977, 10.183], [0.258, 7.169, 7.141], [2.586, 4.978, 7.15], [3.071, 0.285, 1.054], [10.067, 6.989, 2.462], [0.51, 5.669, 9.781], [3.566, 10.282, 7.15], [2.317, 0.52, 4.105], [9.641, 9.024, 5.008], [5.741, 1.413, 10.134], [7.038, 6.335, 9.045], [1.783, 4.716, 1.883], [3.744, 5.456, 9.993], [9.914, 3.793, 3.168], [4.318, 8.722, 5.065], [0.584, 9.996, 7.902], [4.303, 6.094, 4.701], [8.115, 9.55, 8.956], [7.733, 3.107, 9.498], [2.882, 7.474, 2.164], [0.125, 2.77, 8.113], [0.113, 10.247, 2.071], [7.773, 1.918, 2.169]], "O": [[7.925, 0.197, 7.596], [3.449, 4.068, 8.664], [5.291, 0.281, 7.384], [8.997, 0.336, 4.821], [3.907, 1.662, 10.052], [0.334, 3.616, 1.553], [8.944, 6.478, 6.866], [0.828, 10.166, 3.644], [6.907, 2.499, 0.677], [2.288, 9.636, 8.427], [2.624, 2.353, 4.239], [4.056, 5.572, 6.393], [2.794, 8.766, 0.827], [3.498, 6.73, 8.765], [7.834, 4.756, 8.835], [3.048, 10.104, 5.446], [0.548, 7.273, 8.952], [5.068, 0.158, 1.139], [5.48, 9.876, 4.443], [9.373, 1.32, 1.703], [4.852, 8.771, 9.515], [6.384, 6.799, 7.508], [3.094, 3.52, 1.848], [5.108, 2.291, 3.116], [1.693, 3.609, 6.431], [8.095, 3.345, 3.213], [6.48, 2.183, 8.571], [0.176, 1.223, 7.157], [7.822, 8.609, 5.345], [5.54, 7.25, 5.164], [6.213, 8.053, 1.422], [0.126, 4.612, 8.433], [3.96, 6.313, 1.346], [9.952, 8.653, 1.492], [9.036, 3.188, 6.926], [3.423, 0.261, 2.79], [9.99, 7.715, 4.013], [1.452, 2.453, 9.36], [4.029, 8.486, 6.828], [7.101, 1.564, 5.782], [3.519, 7.57, 3.835], [6.919, 10.212, 10.077], [3.145, 1.657, 7.518], [9.338, 2.432, 9.559], [1.457, 6.488, 2.256], [2.02, 5.179, 0.135], [10.269, 2.658, 4.637], [4.095, 4.592, 3.965], [0.137, 8.853, 6.615], [1.258, 4.45, 3.743], [7.413, 5.362, 5.049], [9.706, 6.329, 0.642], [1.561, 6.243, 6.644], [9.833, 9.631, 9.297], [9.174, 5.447, 3.063], [1.361, 0.768, 1.028], [7.048, 0.564, 2.955], [5.707, 5.728, 10.063], [8.004, 7.821, 9.444], [6.511, 5.439, 2.542]], "Si": [[3.837, 3.219, 3.232], [3.02, 2.456, 8.865], [7.663, 4.972, 3.523], [5.799, 9.176, 0.393], [6.618, 1.1, 7.265], [1.426, 3.323, 4.895]]}}, "structure_relaxed_by_dft": {"cubic_cell_side_angstrom": 10.32, "positions_angstrom": {"Al": [[4.644, 6.958, 7.309], [5.699, 6.371, 1.401], [3.11, 8.363, 9.367], [7.23, 10.23, 4.692], [8.943, 4.839, 7.419], [9.147, 1.718, 5.885], [5.225, 0.543, 3.006], [0.273, 2.137, 0.515], [7.243, 6.988, 5.851], [9.719, 7.975, 10.168], [0.266, 7.168, 7.121], [2.582, 4.978, 7.154], [3.071, 0.278, 1.052], [10.055, 6.981, 2.449], [0.505, 5.661, 9.766], [3.568, 10.275, 7.146], [2.315, 0.513, 4.104], [9.634, 9.022, 4.999], [5.737, 1.418, 10.13], [7.032, 6.335, 9.049], [1.789, 4.711, 1.873], [3.742, 5.448, 9.99], [9.914, 3.782, 3.162], [4.31, 8.712, 5.068], [0.587, 9.996, 7.89], [4.288, 6.089, 4.707], [8.106, 9.551, 8.938], [7.727, 3.111, 9.495], [2.868, 7.468, 2.169], [0.127, 2.775, 8.097], [0.114, 10.237, 2.064], [7.767, 1.908, 2.17]], "O": [[7.921, 0.217, 7.581], [3.449, 4.063, 8.663], [5.287, 0.284, 7.38], [8.987, 0.34, 4.817], [3.906, 1.657, 10.045], [0.342, 3.605, 1.549], [8.939, 6.483, 6.861], [0.824, 10.153, 3.641], [6.905, 2.5, 0.682], [2.284, 9.635, 8.419], [2.626, 2.346, 4.236], [4.054, 5.558, 6.398], [2.788, 8.749, 0.826], [3.495, 6.719, 8.758], [7.826, 4.759, 8.833], [3.043, 10.095, 5.446], [0.551, 7.267, 8.937], [5.064, 0.154, 1.143], [5.473, 9.863, 4.444], [9.364, 1.312, 1.691], [4.837, 8.763, 9.511], [6.38, 6.795, 7.51], [3.106, 3.52, 1.842], [5.113, 2.283, 3.123], [1.69, 3.606, 6.438], [8.094, 3.332, 3.213], [6.477, 2.193, 8.565], [0.18, 1.23, 7.143], [7.812, 8.605, 5.349], [5.531, 7.236, 5.172], [6.216, 8.04, 1.422], [0.123, 4.61, 8.416], [3.948, 6.302, 1.358], [9.949, 8.646, 1.481], [9.017, 3.188, 6.919], [3.419, 0.262, 2.79], [9.95, 7.712, 3.995], [1.449, 2.452, 9.348], [4.03, 8.48, 6.833], [7.089, 1.579, 5.765], [3.509, 7.566, 3.837], [6.909, 10.21, 10.059], [3.144, 1.654, 7.507], [9.331, 2.433, 9.547], [1.45, 6.475, 2.257], [2.016, 5.178, 0.128], [10.26, 2.658, 4.637], [4.088, 4.587, 3.971], [0.148, 8.852, 6.603], [1.265, 4.443, 3.736], [7.419, 5.352, 5.058], [9.692, 6.324, 0.634], [1.562, 6.237, 6.62], [9.825, 9.625, 9.277], [9.172, 5.433, 3.056], [1.364, 0.766, 1.024], [7.045, 0.548, 2.95], [5.694, 5.72, 10.061], [7.994, 7.824, 9.436], [6.511, 5.428, 2.545]], "Si": [[3.84, 3.212, 3.233], [3.02, 2.452, 8.858], [7.664, 4.958, 3.528], [5.797, 9.166, 0.393], [6.607, 1.117, 7.252], [1.43, 3.323, 4.896]]}}, "run_times": ["melt and quench on the learned potential PET-MAD-S 1.6, 6 runs (98 atoms): 2,680 to 3,537 s each on 4 vCPUs (Intel Xeon).", "r²SCAN+rVV10 relaxation in VASP, 6 runs (98 atoms): 177 to 312 s each on 16 vCPUs (AMD EPYC, Intel Xeon).", "r²SCAN response to a field in VASP, 4 runs (98 atoms): 409 to 612 s each on 16 vCPUs (AMD EPYC, Intel Xeon).", "r²SCAN+rVV10 force constants in VASP, 4 runs (98 atoms): 365 to 500 s each on 16 vCPUs (AMD EPYC, Intel Xeon).", "r²SCAN+rVV10 elastic constants in VASP, 6 runs (98 atoms): 438 to 935 s each on 16 vCPUs (AMD EPYC, Intel Xeon).", "HSE06 levels in VASP, 4 runs (98 atoms): 93 to 107 s each on 16 vCPUs (AMD EPYC).", "r²SCAN optical spectrum in VASP, 4 runs (98 atoms): 252 to 615 s each on 16 vCPUs (AMD EPYC, Intel Xeon)."]}